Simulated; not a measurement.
{"formula": "MgCdSe2", "space_group": "I-42d", "property": "spin–orbit splittings at the band edges", "method": {"name": "r²SCAN with spin–orbit coupling", "program": "dft", "known_error": "In our tests on 11 semiconductors with no atom heavier than tellurium, r²SCAN's split-off energies were typically 5% under the measured ones (in Carrier and Wei, arXiv:cond-mat/0403409), while its gaps are usually too narrow, and its spin splittings have had only one test against measurement (Sakano et al., arXiv:1205.3005)."}, "notes": ["The bands, and so the gap, were made self-consistent with spin–orbit coupling, with no atom moved.", "The remaining notes are on the crystal's structure and ground state.", "The gap in r²SCAN+rVV10 is typically 20 to 30% too narrow, by our tests."], "values": {"r²SCAN_gap_without_the_coupling_eV": 2.17, "r²SCAN_gap_with_the_coupling_eV": 2.05, "valence_top_at": "Γ", "conduction_bottom_at": "Γ", "valence_split_off_energy_eV": 0.36, "valence_spin_splitting_meV": 0, "valence_spin_splitting_coefficient_α_eV_Å": 0.05, "conduction_spin_splitting_meV": 0, "conduction_spin_splitting_coefficient_α_eV_Å": "under 0.05"}, "structure": {"cell": {"a": 6.006, "c": 12.043}, "sites": [["Mg", "4a", 0, 0, 0], ["Cd", "4b", 0, 0, 0.5], ["Se", "8d", 0.2376, 0.25, 0.125]], "relaxed_in": "r²SCAN+rVV10", "starting_structure": "a calculated one from the Alexandria database"}, "ground_state": {"method": "r²SCAN+rVV10", "program": "dft", "energy_above_hull_meV_per_atom": 13, "magnetic_order": "none"}, "notes_on_the_results": {"notes": ["Without the coupling, the valence edge at Γ has three levels within 18 meV. With it, the second pair of levels there lies 12 meV lower than the first, and the third 370 meV lower. That fits one threefold level which the crystal field has split, with a split-off energy of 364 meV, though the levels' orbitals weren't examined.", "Without the coupling, the conduction edge isn't a threefold level that lies clear of the other bands, so it gets no split-off energy.", "Spins at the valence edge: the band's two branches lie within 1 meV of each other. Near Γ they part by 2αk, with a linear coefficient α of 0.05 eV Å across [0 0 1] and next to nothing along it. The spins turn the opposite way to k as k goes round the point, in Dresselhaus's pattern. Their component along any one axis makes up at most 50% of their squared length, with each direction of k weighted by its splitting squared. Rashba's pattern makes up 0% of the spins' squared length, with the same weights.", "Spins at the conduction edge: the band's two branches lie within 1 meV of each other. Near Γ they have no splitting that is linear in k, or one with a coefficient under 0.05 eV Å. The fit gives about 0.009, which is too small to be resolved here."]}, "run_times": {"this_property": ["r²SCAN single point, 2 runs (8 atoms): 8 s (75 k-points) and 15 s (200 k-points) on 4 vCPUs (AMD EPYC).", "r²SCAN single point with band energies, 2 runs (8 atoms, 75 k-points): 9 s (bands at 3 k-points) and 19 s (bands at 49 k-points) on 4 vCPUs (AMD EPYC).", "r²SCAN+SOC single point with band energies (8 atoms, 75 k-points, with a search for the band edges over many further k-points): 30 s on 16 vCPUs (AMD EPYC).", "Together these used 11 vCPU-minutes."]}}